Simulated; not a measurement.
{"formula": "Sm3Rh2", "space_group": "R-3", "property": "plasma frequency and Fermi velocity", "method": {"name": "r²SCAN", "program": "Our DFT code and BoltzTraP2 26.3.1", "known_error": "In our tests on 28 metals, its plasma frequencies missed the measured ones by 13% in the median and were mostly too high, most of all in the magnets Fe and FeSn, at 1.7 and 2.6 times the measured."}, "notes": ["BoltzTraP2 interpolated the bands from 2613 irreducible k-points. The sums over the Fermi surface are at 300 K, without spin–orbit coupling. The plasma frequency is Drude's, unscreened. All electrons are taken to have one mean free path λ, which isn't calculated. Correlations that make electrons heavier are left out.", "The remaining notes are on the crystal's structure and ground state.", "Sm is calculated as trivalent, with its 4f electrons held in the core, so their moment and levels are left out. Its PAW file is pslibrary's, regenerated with an added f projector that was set by agreement with VASP."], "values": {"plasma_frequency_eV": 1.93, "rms_fermi_velocity_1e5_m_per_s": 2.45, "resistivity_times_mean_free_path_1e-16_ohm_m2": 34.8, "lowest_plasma_frequency_eV": 1.91, "highest_plasma_frequency_eV": 1.98, "resistivity_times_mean_free_path_along_best_axis_1e-16_ohm_m2": 32.8, "resistivity_times_mean_free_path_along_worst_axis_1e-16_ohm_m2": 35.8}, "structure": {"cell": {"a": 8.74, "c": 16.604}, "sites": [["Sm", "3a", 0, 0, 0], ["Sm", "6c", 0, 0, 0.2031], ["Sm", "18f", 0.0153, 0.2611, 0.5939], ["Rh", "18f", 0.0201, 0.6149, 0.5694]], "relaxed_in": "r²SCAN", "starting_structure": "a measured one from the Crystallography Open Database"}, "ground_state": {"method": "r²SCAN", "program": "our DFT code", "energy_above_hull_meV_per_atom": 5, "magnetic_order_without_4f_moments": "none"}, "notes_on_the_results": {"notes": ["The plasma frequency is 1.91 eV in the ab plane and 1.98 along c, with a root mean square of 1.93. On their own k-mesh, these sums have 0.58 states per eV and atom at the Fermi level.", "The resistivity times λ is 35.8 × 10⁻¹⁶ Ω m² in the ab plane and 32.8 along c, with a harmonic mean of 34.8."]}, "run_times": {"this_property": ["Our DFT code, r²SCAN single point with band energies, 11 runs (15 atoms, 162 k-points): from 17 s (bands at 44 k-points) to 94 s (bands at 871 k-points) on 16 vCPUs, summing to 9.8 min.", "BoltzTraP2, band interpolation and Boltzmann transport, 5 runs (15 atoms, 9 bands): from 3 s (44 irreducible k-points) to 43 s (2,613 irreducible k-points) on 4 vCPUs, summing to 58 s.", "Together these used 2.7 vCPU-hours."]}}